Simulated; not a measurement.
{"formula": "YCo3", "space_group": "Cmcm", "property": "magnetic ground state among collinear orders", "method": {"name": "r²SCAN", "program": "dft", "known_error": "On metals of V to Ni other than oxides and halides in our tests, it told rightly whether a magnet has a net moment or is an antiferromagnet in 82 of 96, made strong magnets' net moments 14% too large on average, and gave moments to 13 of 22 that have no magnetic order. Its competing phases and elements may have used any of our builds. Put on one zero, their energies agreed within 0.13 meV per atom in nine of ten, but about one magnetic run in fifty ended in another state."}, "notes": ["The moments are spins alone, and a site's is that within a sphere whose radius is about 0.4 of its atom's shortest bond.", "A label such as Y1 counts that element's sites, in the structure's order.", "Moments that are too large can reverse the polarisation's sign, as they do in iron.", "r²SCAN puts the magnetic metals Cr, Fe and Co too low in energy beside many of their compounds, so one that has been made can seem unstable, most of all where that element is among its competing phases.", "In our tests r²SCAN made most magnetic metals' net moments too large, a few by over half. A weak moment can be several times too large, and even a large one may not be real."], "caution": "Some of these results are doubtful; see the notes after them.", "structure": {"cell": {"a": 4.889, "b": 8.975, "c": 16.074}, "sites": [["Y", "4c", 0, 0.3559, 0.25], ["Y", "8f", 0, 0.3371, 0.0384], ["Co", "4a", 0, 0, 0], ["Co", "4c", 0, 0.0258, 0.25], ["Co", "4c", 0, 0.6884, 0.25], ["Co", "8f", 0, 0.1566, 0.629], ["Co", "16h", 0.2466, 0.0927, 0.1274]], "relaxed_in": "r²SCAN", "starting_structure": "a calculated one from the Materials Project"}, "values": {"magnetic_order": "ferromagnetic", "kind_of_order_is_decided_in_this_method": true, "net_moment_μB_per_formula_unit": 4.19, "magnetisation_T": 0.83, "site_moments_μB": {"Y1": -0.24, "Y2": -0.29, "Co1": 1.73, "Co2": 1.87, "Co3": 1.81, "Co4": 1.63, "Co5": 1.75}, "spin_polarisation_at_fermi_level_percent": -36, "list_of_orders": [{"order": "parallel spins", "energy_meV_per_magnetic_atom": 0}, {"order": "spins opposed in 1/3 of the Co–Co pairs at 2.41 Å, half at 2.50 Å and none at 2.91 Å", "energy_meV_per_magnetic_atom": 117}, {"order": "spins opposed in 1/3 of the Co–Co pairs at 2.41 Å, half at 2.50 Å and 2/3 at 2.91 Å", "energy_meV_per_magnetic_atom": 161}, {"order": "spins opposed in all of the Co–Co pairs at 2.41 Å, none at 2.50 Å and none at 2.91 Å", "energy_meV_per_magnetic_atom": 166}]}, "measured": ["Measured on YCo3 (R-3m): net moment 0.45 μB/atom (by vibrating-sample magnetometry, on a powder).", "Measured on YCo3 (phase not stated): saturation moment per atom 0.38 μB (4.2 K, crystalline compound).", "Measured on YCo3 (R-3m): saturation moment per atom 0.3125 μB (polycrystal, 4.2 K, magnetisation isotherms to 10 T).", "Measured on YCo3 (R-3m): saturation moment per atom 0.38 μB (crystalline, average Co moment)."], "ground_state": {"method": "r²SCAN", "program": "dft", "energy_above_hull_meV_per_atom": 39}, "notes_on_the_results": {"notes": ["By their coarse meshes of k-points, the list's energies can be several meV off.", "The polarisation is averaged over about 0.1 eV, and is negative since it favours the minority spin.", "The crystal's relaxation began in space group P6_3/mmc with 24 atoms in the primitive cell, and didn't keep that symmetry.", "The opposed moments on Y are too small to count in the order's name, and over 0.5 μB they would make it ferrimagnetic.", "This is the lowest state found from 13 collinear starts. The list's distances and energies, per Co, are from rougher runs with fewer k-points, on the structure to which parallel spins first relaxed. The list leaves out further states, from +201 up.", "Parallel spins gain 13.3 meV per Co by a distortion that changes the crystal's symmetry, to which an opposed start led. No other order was obtained there, so none is compared with it."]}}